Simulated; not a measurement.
{"formula": "YCuGa5", "space_group": "P4/mmm", "property": "relaxed structure and formation energy", "method": {"name": "r²SCAN", "program": "dft", "known_error": "On alloys and other crystals with few anions or none in our tests, it missed measured formation enthalpies by 0.05 eV per atom and volumes by 1.5% on average. Its competing phases and elements may have used any of our builds. Put on one zero, their energies agreed within 0.13 meV per atom in nine of ten, but about one magnetic run in fifty ended in another state."}, "notes": ["A learned potential took the relaxation's first steps, and DFT finished it. No distortion of lower symmetry was looked for, except any that an order of spins or orbitals brings, so the crystal may be unstable against one.", "The hull is built from a list of measured and predicted phases of these elements, in the same method. Most of those were relaxed by a learned potential and then loosely by DFT, which in a few left the potential's cell as it was.", "In our tests the cohesive energies of 22 transition metals missed by 0.4 eV per atom on average, and a compound carries its elements' errors in proportion.", "The states at the Fermi level are averaged over about 0.1 eV.", "A label such as Ga1 counts that element's sites, in the structure's order.", "The formation energy is relative to hcp Y (ferromagnetic in r²SCAN, unlike the real metal; the moments lower that metal by about 40 meV per Y atom), fcc Cu and α-Ga.", "Our list of phases has no other structure of this formula, so none was compared."], "values": {"formation_energy_eV_per_atom": -0.333, "energy_above_hull_meV_per_atom": 55, "cohesive_energy_eV_per_atom": 3.51, "band_gap_eV": 0.0, "states_at_fermi_level_per_eV_per_atom": 0.34, "unenhanced_sommerfeld_coefficient_mJ_per_K2_per_mol_of_atoms": 0.81, "density_g_per_cm3": 6.65, "volume_Å3_per_atom": 17.88, "magnetic_order": "none", "dimensions_of_bonding": 3, "is_polar": false, "nearest_neighbours_Å": {"Cu–Ga": 2.53, "Ga–Ga": 2.64, "Y–Ga": 2.98}, "neighbours": {"Y": "12 Ga (8 at 2.98 and 4 at 3.05 Å)", "Cu": "8 Ga at 2.53 Å [cube]", "Ga1": "8 Ga at 2.98 Å and 4 Y at 3.05 Å [cuboctahedron]", "Ga2": "2 Cu at 2.53 Å, 7 Ga (1 at 2.64, 2 at 2.98 and 4 at 3.05 Å) and 2 Y at 2.98 Å"}, "shortest_distances_of_other_pairs_Å": {"Y–Cu": 3.37}, "lowest_mixture_of_other_formulas": [{"formula": "YCuGa3", "space_group": "I4mm", "share_of_atoms": 0.429, "formation_energy_eV_per_atom": -0.542, "structure_is_by_analogy": true}, {"formula": "YGa6", "space_group": "P4/nbm", "share_of_atoms": 0.4, "formation_energy_eV_per_atom": -0.345, "structure_is_from": "the Materials Project"}, {"formula": "CuGa2", "space_group": "Fm-3m", "share_of_atoms": 0.171, "formation_energy_eV_per_atom": -0.099, "structure_is_by_analogy": true}], "energy_above_that_mixture_meV_per_atom": 55}, "structure": {"cell": {"a": 4.307, "c": 6.748}, "sites": [["Y", "1a", 0, 0, 0], ["Cu", "1b", 0, 0, 0.5], ["Ga", "1c", 0.5, 0.5, 0], ["Ga", "4i", 0, 0.5, 0.3044]], "relaxed_in": "r²SCAN", "before_relaxation": {"source": "a calculated one from the Alexandria database", "space_group": "P4/mmm", "cell": {"a": 4.339, "c": 6.875}, "sites": [["Y", "1a", 0, 0, 0], ["Cu", "1b", 0, 0, 0.5], ["Ga", "1c", 0.5, 0.5, 0], ["Ga", "4i", 0, 0.5, 0.3024]]}}, "notes_on_the_results": {"notes": ["The CuGa₂ in the mixture lies 21 meV per atom below a measured form, which is in space group P4/mmm (COD 1524302).", "The relaxed crystal is itself among the listed phases, one from Alexandria.", "No moments survive from a start with parallel spins."]}, "run_times": {"relaxation_and_ground_state": ["The learned potential PET-MAD, first guess at the structure, which DFT may not use (7 atoms): 15 s on 4 vCPUs (AMD EPYC).", "r²SCAN single point, 4 runs (7 atoms): from 6 s (256 k-points, light settings) to 9 s (256 k-points, spin-polarised, light settings) on 4 vCPUs (AMD EPYC), summing to 31 s.", "r²SCAN relaxation (7 atoms, 294 k-points, 5 steps): 24 s on 4 vCPUs (AMD EPYC).", "r²SCAN relaxation (7 atoms, 640 k-points, 4 steps): 7 s on 16 vCPUs (AMD EPYC).", "r²SCAN single point with band energies (7 atoms, 384 k-points, bands at 179 k-points): 8 s on 4 vCPUs (AMD EPYC).", "Together these used 7.1 vCPU-minutes."]}}